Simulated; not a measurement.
{"formula": "IrP2", "space_group": "P2_1/c", "property": "band gap", "method": {"name": "HSE06, without phonons or spin–orbit coupling, but for the values that name the coupling", "program": "dft", "known_error": "In our tests on nine compounds of Pd, Pt or Ir without moments, none an oxide, fluoride or chloride, HSE06 missed the measured gap by 0.3 eV on average, either way."}, "notes": ["In our tests on eight semiconductors of Ru or Ir, HSE06's gaps were 0.3 eV wider than measured on average, and r²SCAN's were the nearer in six.", "HSE06's band edges were sought on its k-mesh, at points where the ground state's bands lie at or near their edges, and where its own levels pointed to a narrower gap. So a place that symmetry doesn't fix is usually taken from those bands, and is only rough.", "The change that spin–orbit coupling makes to the gap is from HSE06 made self-consistent with it.", "Coordinates of k are in the reciprocal axes of the conventional cell."], "structure": {"cell": {"a": 5.77, "b": 5.806, "c": 5.87, "beta": 111.32}, "sites": [["Ir", "4e", 0.2279, 0.0011, 0.2085], ["P", "4e", 0.1654, 0.1235, 0.8119], ["P", "4e", 0.3422, 0.6183, 0.1298]], "relaxed_in": "r²SCAN", "starting_structure": "a calculated one from the Materials Project"}, "values": {"band_gap_eV": 1.17, "gap_type": "indirect", "valence_top_at": "near k = (0.45, 0.49, −0.52)", "conduction_bottom_at": "Γ", "least_direct_gap_eV": 2.12, "least_direct_gap_at": "near k = (0.11, 0.42, −0.44)", "band_gap_with_spin_orbit_eV": 1.17, "least_direct_gap_with_spin_orbit_eV": 2.1}, "measured": ["Measured: optical gap 1.0 eV (arsenopyrite, powder, 295 K, approximate, diffuse reflectance).", "Measured: optical gap 1.1 eV (300 K, direct).", "Measured: optical gap 1.1 eV (298 K)."], "ground_state": {"method": "r²SCAN", "program": "dft", "energy_above_hull_meV_per_atom": 0, "band_gap_eV": 0.74, "band_gap_with_spin_orbit_eV": 0.74, "magnetic_order": "none"}, "run_times": {"this_property": ["HSE06 single point with band energies, 2 runs (12 atoms): 28 s (3×3×3 k-mesh, bands at 2 k-points) and 2.1 min (80 k-points, bands at 5 k-points) on 16 vCPUs.", "HSE06+SOC single point with band energies (12 atoms, 3×3×3 k-mesh, bands at 2 k-points): 1.9 min on 16 vCPUs (AMD EPYC).", "Together these used 71 vCPU-minutes."]}}